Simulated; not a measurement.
{"material": "amorphous Si₃N₄", "defect": "Cl in place of N", "method": "These results are calculated by density functional theory, in the hybrid HSE06 unless a key names another functional. The film is modelled by 6 periodic cells, with no surface, which were chosen from 32 for a low energy, a wide gap and few dangling bonds. First learned NEP potentials quenched them from the melt at about 20 K/ps and a chosen density, with springs against gas molecules, and the learned PET-MAD-S 1.6 annealed those. r²SCAN then aged each by keeping whichever of over 100 local disturbances lowered it, and r²SCAN+rVV10 relaxed it to zero stress. Plain r²SCAN then relaxed its atoms once more. Each site is a random N atom of a cell. The film only relaxes about the defect, and isn't melted or annealed with it, so an impurity that was there during growth may be bonded otherwise. Our plane-wave PAW DFT code relaxed each charge at fixed volume and spin, first in r²SCAN (500 eV) from distorted starts and from the neighbouring charges' structures, and then in HSE06 (450 eV) from the best of those, at Γ. Spin–orbit coupling and zero-point motion are left out. Charged cells have Kumagai and Oba's correction, and vertical levels that of Gake et al., both in our own code, with the film's dielectric constants from perturbation theory in r²SCAN, at Γ in one to three of its cells.", "known_error": "In our tests, mostly on vacancies, H and main-group guests in oxides and nitrides, a site's thermodynamic level in HSE06 moved by 0.05 eV in VASP at the same structures (root mean square), by 0.2 in a cell four times as large, and by 0.2 with 60% more starts, which moved a mean of six sites by 0.1. Most hardly moved, and a few by 1 eV or more. Those starts moved HSE06's vertical levels by 0.4 eV, and formation energies in both HSE06 and r²SCAN by 0.2, apart from two sites in Si₃N₄. Where we compared them, HSE06's gaps of such cells lay from about 1.5 eV under measured ones (SiO₂ and AlN) to about 1 over (Nb₂O₅), so whether a level near an edge is in a real film's gap isn't settled.", "check_against_measurements": "We found no measured level of an identified defect in an amorphous nitride. In HSE06, eleven vertical levels in amorphous oxides were 0.9 eV from measured absorption, photoemission and detrapping energies (root mean square), which misses our bar of 0.6, though an absorption also has the attraction that these leave out. The error in a change was 1.2 eV, against 2.1 for predicting none. HSE06's thermodynamic levels in two silicate glasses failed against redox potentials in melts: under 80% of pairs were in order, and changes were worse than predicting none. A melt compensates each charge and these cells don't, and the errors follow the defect's charge, by about 1 eV for each unit.", "warnings": ["Some of these results are doubtful; see the notes after them."], "definitions": "A level is the Fermi level at which two relaxed charges are equal in energy, whatever barrier lies between them. A vertical level keeps the atoms of its first charge, and has no attraction between electron and hole. Each method's edges are its own highest filled and lowest empty levels of the same cell with nothing added. They can be tail states, and they and the film's own traps can lie on the miscoordinated atoms that a fast quench leaves. U is the level at which a charge gains an electron less that at which it loses one. It is given only at sites where every carrier is on or beside the defect, so its mean needn't be the difference of the mean levels. A carrier counts as spread if under about half of it lies in a sphere of 15 atoms' volume. So small a cell can't hold a shallow, hydrogen-like state. A state with no unpaired electron is spin-restricted. Each method has its own state of each charge, which is the lowest that it found, except that one with a spread carrier has to be 0.7 eV lower to count, and one with a carrier trapped elsewhere 0.5 eV. Charges that weren't tried can be lower, as the film itself can trap further carriers. A bond is any contact within 0.45 Å of the covalent radii's sum that no third atom bridges at over 80°. Formation energies have the Fermi level at the method's own valence edge, and exchange atoms with Cl₂ molecules and N₂ molecules. They leave out what the glass itself gained, where undoing the defect shows a gain. An atom's spin or share is that in its Voronoi cell.", "charges_tried": ["+2", "+1", "0", "−1"], "site": "2 of 6", "place_angstrom": [1.42, 6.94, 6.08], "bonds_of_the_N_that_was_there_in_r2scan": "Si at 1.67, Si at 1.72, Si at 1.78 Å", "the_host_cells_atoms_by_number_of_bonds_in_r2scan": {"N": {"2": 1, "3": 60, "4": 3}, "Si": {"4": 46, "5": 2}}, "structure_before_relaxing_made_from_the_r2scan_host": {"lattice_angstrom": [[10.619, -0.158, -0.106], [-0.158, 10.69, -0.141], [-0.106, -0.141, 10.479]], "positions_angstrom": {"N1": [0.55, 4.46, 7.62], "N2": [4.6, 6.64, 1.6], "N3": [0.06, 0.04, 9.48], "N4": [8.17, 7.61, 5.54], "N5": [5.01, 1.41, 7.91], "N6": [9.99, 6.92, 7.73], "N7": [3.79, 0.19, 2.84], "N8": [1.54, 6.43, 2.78], "N9": [5.34, 2.45, 2.53], "N10": [9.63, 4.79, 9.61], "N11": [8.57, 9.39, 0.23], "N12": [2.85, 2.61, 3.83], "N13": [8.96, 4.4, 1.33], "N14": [6.06, 8.9, 1.23], "N15": [9.39, 5.34, 3.94], "N16": [0.97, 1.73, 7.36], "N17": [8.9, 1.53, 7.37], "N18": [7.3, 2.91, 9.3], "N19": [1.65, 4.62, 5.12], "N20": [2.07, 8.1, 8.61], "N21": [0.48, 9.07, 1.73], "N22": [0.34, 3.34, 2.8], "N23": [2.88, 5.61, 7.9], "N24": [4.03, 3.67, 6.18], "N25": [4.28, 9.87, 5.14], "N26": [3.47, 9.45, 0.34], "N27": [5.15, 1.53, 4.97], "N28": [1.36, 10.52, 4.1], "N29": [-0.05, 8.21, 4.43], "N30": [8.09, 2.64, 3.16], "N31": [10.11, 2.69, 4.92], "N32": [9.4, 1.93, 0.3], "N33": [3.03, 3.09, 8.62], "N34": [6.72, 2.96, 6.47], "N35": [8.3, 8.12, 2.8], "N36": [1.63, 1.11, 1.49], "N37": [6.93, 7.29, 7.66], "N38": [3.98, 5.3, 3.74], "N39": [2.85, 8.22, 4.15], "N40": [4.43, 7.19, 9.51], "N41": [4.89, 9.41, 8.45], "N42": [5.58, 4.73, 8.1], "N43": [5.77, 7.71, 4.06], "N44": [2.2, 6.57, 0.4], "N45": [4.1, 1.62, 0.25], "N46": [9.72, 0.06, 5.54], "N47": [6.36, 5.55, 5.37], "N48": [7.35, 0.08, 9.34], "N49": [6.81, -0.2, 6.52], "N50": [6.74, 5.3, 2.7], "N51": [0.83, 9.57, 6.78], "N52": [9.88, 0.44, 2.74], "N53": [7.0, 0.95, 1.13], "N54": [2.98, 3.95, 1.55], "N55": [4.83, 7.48, 6.45], "N56": [7.17, 5.92, -0.07], "N57": [9.87, 6.99, 0.83], "N58": [8.34, 4.55, 7.32], "N59": [5.41, 4.22, 0.36], "N60": [8.78, 9.35, 7.65], "N61": [2.68, 0.18, 8.81], "N62": [6.59, 10.54, 3.47], "N63": [0.72, 2.88, 10.04], "Si64": [0.19, 9.79, 5.16], "Si65": [4.62, 8.1, 0.63], "Si66": [0.58, 10.62, 2.52], "Si67": [3.36, 0.32, 1.18], "Si68": [1.91, 2.86, 2.38], "Si69": [5.16, 2.37, 6.41], "Si70": [6.01, 0.01, 8.06], "Si71": [3.22, 4.07, 4.69], "Si72": [8.54, 7.73, 7.23], "Si73": [5.89, 0.03, 5.09], "Si74": [6.84, 1.52, 2.72], "Si75": [4.31, 8.19, 5.04], "Si76": [7.69, 1.59, 10.31], "Si77": [8.51, -0.06, 6.72], "Si78": [5.98, 5.63, 1.19], "Si79": [5.6, 5.83, 3.87], "Si80": [3.21, 9.35, 9.07], "Si81": [0.13, 4.29, 4.31], "Si82": [1.45, 7.29, 4.33], "Si83": [6.7, 8.83, 2.92], "Si84": [3.69, 1.57, 9.02], "Si85": [9.71, 1.98, 3.33], "Si86": [8.93, 9.93, 9.21], "Si87": [9.95, 3.58, 0.15], "Si88": [8.23, 4.39, 2.87], "Si89": [1.65, 5.39, 6.66], "Si90": [4.47, 3.08, 1.15], "Si91": [3.94, 4.32, 7.79], "Si92": [1.3, 3.11, 8.44], "Si93": [10.22, 1.64, 6.21], "Si94": [6.99, 10.07, 0.37], "Si95": [4.25, 1.71, 3.57], "Si96": [9.39, 8.5, 1.46], "Si97": [3.05, 5.73, 2.02], "Si98": [9.09, 7.19, 4.14], "Si99": [6.51, 7.19, 5.89], "Si100": [0.37, 1.46, 0.15], "Si101": [1.14, 0.17, 8.07], "Si102": [8.85, 5.76, 0.32], "Si103": [7.93, 2.86, 7.65], "Si104": [2.77, 6.66, 9.3], "Si105": [0.94, 7.31, 1.36], "Si106": [5.31, 7.75, 8.09], "Si107": [6.71, 4.64, 6.7], "Si108": [2.96, 9.94, 4.0], "Si109": [6.38, 4.36, 9.57], "Si110": [0.9, 7.96, 7.35], "Si111": [9.78, 5.19, 8.0], "Cl112": [1.42, 6.94, 6.08]}}, "gap_in_hse06_ev": 4.48, "gap_in_r2scan_ev": 3.59, "levels": [{"charges": "+2/+1", "above_valence_edge_in_hse06_ev": 2.46, "below_conduction_edge_in_hse06_ev": 2.02, "above_valence_edge_in_r2scan_ev": 1.73, "notes_on_hse06": ["Here the spin changes on the atoms beside the Cl, and hardly on the Cl itself."]}, {"charges": "+1/0", "above_valence_edge_in_hse06_ev": 0.98, "below_conduction_edge_in_hse06_ev": 3.5, "above_valence_edge_in_r2scan_ev": 0.43, "notes_on_hse06": ["Here the spin changes on the atoms beside the Cl, and hardly on the Cl itself."]}, {"charges": "0/−1", "above_valence_edge_in_hse06_ev": 2.73, "below_conduction_edge_in_hse06_ev": 1.75, "above_valence_edge_in_r2scan_ev": 2.06, "notes_on_hse06": ["Here a carrier lies mainly on the film's atoms beyond the defect's first neighbours at charge −1, in a trap that the film has anyway or that the defect made."]}, {"charges": "+2/0", "above_valence_edge_in_hse06_ev": 1.72, "below_conduction_edge_in_hse06_ev": 2.76, "above_valence_edge_in_r2scan_ev": 1.08}], "vertical_levels": [{"from_charge": "+1", "to_charge": "+2", "above_valence_edge_in_hse06_ev": 0.04, "below_conduction_edge_in_hse06_ev": 4.44}, {"from_charge": "+1", "to_charge": "0", "above_valence_edge_in_hse06_ev": 2.71, "below_conduction_edge_in_hse06_ev": 1.77}], "u_by_charge_in_hse06_ev": {"+1": -1.48}, "states_in_hse06": [{"charge": "+2", "unpaired_electrons": 0, "lowest_of_the_charges_tried_at_fermi_levels": "below 1.72 eV", "formation_energy_in_hse06_ev": 0.11, "formation_energy_in_r2scan_ev": 1.37, "correction_included_in_hse06_ev": 0.91, "bonds_of_the_added_Cl": "Si at 2.04, Si at 2.10 Å", "unpaired_electrons_tried_in_either_method": [0], "starts": {"HSE06": 1, "r²SCAN": 9}, "largest_force_ev_per_angstrom": 0.015, "relaxed_positions_of_atoms_that_moved_over_0.15_angstrom": {"N8": [1.59, 6.45, 2.38], "N21": [0.53, 9.09, 1.98], "N23": [3.0, 5.61, 7.68], "N39": [2.83, 8.31, 3.81], "N44": [1.97, 6.11, -0.23], "Si75": [4.25, 8.14, 4.85], "Si82": [1.26, 7.97, 3.19], "Si89": [1.69, 5.2, 6.7], "Si97": [3.2, 5.62, 2.19], "Si104": [2.81, 6.61, 9.08], "Si105": [0.88, 6.6, 0.83], "Si110": [0.73, 8.12, 7.64], "Cl112": [1.54, 7.11, 5.99]}}, {"charge": "+1", "unpaired_electrons": 1, "carriers": "on or beside the defect", "formation_energy_in_hse06_ev": 2.56, "formation_energy_in_r2scan_ev": 3.1, "correction_included_in_hse06_ev": 0.26, "bonds_of_the_added_Cl": "Si at 2.28, Si at 2.29, Si at 2.30 Å", "shortest_new_or_shortened_unbridged_contacts_between_the_films_cations": ["Si89–Si110 at 2.66 Å"], "atoms_with_most_spin": [{"atom": "Si89", "spin": 0.32, "from_the_added_atom_angstrom": 2.3, "bonds": "N at 1.71, N at 1.71, N at 1.73, Cl at 2.30, Si at 2.66 Å"}, {"atom": "Si110", "spin": 0.15, "from_the_added_atom_angstrom": 2.3, "bonds": "N at 1.69, N at 1.72, N at 1.79, Cl at 2.28, Si at 2.66 Å"}, {"atom": "Cl112", "spin": 0.14}, {"atom": "N6", "spin": 0.11, "from_the_added_atom_angstrom": 3.6, "bonds": "Si at 1.74, Si at 1.77, Si at 1.79 Å"}], "other_minima": [{"uncorrected_energy_over_this_in_hse06_ev": -0.25, "unpaired_electrons": 1, "carriers": "some trapped elsewhere in the film"}], "unpaired_electrons_tried_in_either_method": [1], "starts": {"HSE06": 2, "r²SCAN": 17}, "largest_force_ev_per_angstrom": 0.028, "relaxed_positions_of_atoms_that_moved_over_0.15_angstrom": {"N7": [3.78, 0.36, 2.8], "N8": [1.57, 6.43, 2.39], "N19": [1.58, 4.79, 5.17], "N21": [0.5, 9.1, 2.01], "N23": [2.99, 5.65, 7.7], "N39": [2.96, 8.38, 3.48], "N44": [2.01, 6.14, -0.19], "N55": [4.95, 7.59, 6.32], "Si66": [0.55, 10.73, 2.63], "Si75": [4.24, 8.13, 4.83], "Si82": [1.31, 7.97, 3.18], "Si97": [3.19, 5.65, 2.19], "Si104": [2.85, 6.63, 9.11], "Si105": [0.88, 6.6, 0.84], "Si108": [3.01, 10.04, 3.88], "Si110": [0.87, 7.93, 7.51], "Cl112": [2.28, 7.43, 5.79]}}, {"charge": "0", "unpaired_electrons": 0, "carriers": "on or beside the defect", "lowest_of_the_charges_tried_at_fermi_levels": "above 1.72 eV and below 2.73 eV", "formation_energy_in_hse06_ev": 3.54, "formation_energy_in_r2scan_ev": 3.53, "bonds_of_the_added_Cl": "Si at 1.98, Si at 2.57 Å", "shortest_new_or_shortened_unbridged_contacts_between_the_films_cations": ["Si86–Si110 at 2.27 Å"], "other_minima": [{"uncorrected_energy_over_this_in_hse06_ev": 0.08, "unpaired_electrons": 0}], "unpaired_electrons_tried_in_either_method": [0, 2], "starts": {"HSE06": 2, "r²SCAN": 32}, "largest_force_ev_per_angstrom": 0.015, "relaxed_positions_of_atoms_that_moved_over_0.15_angstrom": {"N3": [0.2, 0.19, 9.53], "N8": [1.6, 6.45, 2.43], "N11": [8.76, 9.38, 0.24], "N14": [6.16, 8.83, 1.14], "N21": [0.54, 9.1, 2.04], "N23": [3.01, 5.61, 7.72], "N28": [1.37, 10.56, 4.25], "N39": [2.85, 8.33, 3.79], "N41": [4.78, 9.38, 8.29], "N44": [2.01, 6.12, -0.16], "N48": [7.07, 0.08, 9.38], "N51": [0.75, 9.61, 6.97], "N53": [7.14, 0.87, 1.17], "N55": [4.79, 7.44, 6.29], "N60": [8.69, 9.33, 7.81], "Si64": [0.2, 9.78, 5.32], "Si66": [0.57, 10.74, 2.67], "Si75": [4.25, 8.13, 4.84], "Si77": [8.5, -0.06, 6.89], "Si82": [1.26, 7.97, 3.26], "Si86": [9.63, 9.35, 9.27], "Si94": [7.13, 10.03, 0.28], "Si97": [3.2, 5.64, 2.2], "Si104": [2.83, 6.62, 9.11], "Si105": [0.9, 6.6, 0.88], "Si106": [5.22, 7.75, 7.96], "Si110": [0.48, 8.29, 8.15], "Cl112": [1.62, 7.23, 6.11]}}, {"charge": "−1", "unpaired_electrons": 1, "carriers": "some trapped elsewhere in the film", "lowest_of_the_charges_tried_at_fermi_levels": "above 2.73 eV", "formation_energy_in_hse06_ev": 6.27, "formation_energy_in_r2scan_ev": 5.59, "correction_included_in_hse06_ev": 0.02, "bonds_of_the_added_Cl": "Si at 1.99 Å", "shortest_new_or_shortened_unbridged_contacts_between_the_films_cations": ["Si86–Si110 at 2.26 Å"], "atoms_with_most_spin": [{"atom": "Si105", "spin": 0.4, "from_the_added_atom_angstrom": 5.4, "bonds": "N at 1.70, N at 1.75, N at 1.76 Å"}, {"atom": "Si87", "spin": 0.14, "from_the_added_atom_angstrom": 6.4, "bonds": "N at 1.73, N at 1.76, N at 1.77, N at 1.82 Å"}], "other_minima": [{"uncorrected_energy_over_this_in_hse06_ev": 0.1, "unpaired_electrons": 1}, {"uncorrected_energy_over_this_in_hse06_ev": 0.68, "unpaired_electrons": 1}], "unpaired_electrons_tried_in_either_method": [1], "starts": {"HSE06": 3, "r²SCAN": 35}, "largest_force_ev_per_angstrom": 0.015, "relaxed_positions_of_atoms_that_moved_over_0.15_angstrom": {"N3": [0.17, 0.2, 9.51], "N6": [9.86, 6.86, 7.65], "N8": [1.52, 6.36, 2.53], "N11": [8.78, 9.37, 0.24], "N14": [6.19, 8.87, 1.13], "N20": [2.07, 8.05, 8.77], "N21": [0.53, 9.1, 2.06], "N28": [1.36, 10.56, 4.25], "N39": [2.84, 8.32, 3.75], "N41": [4.78, 9.38, 8.28], "N44": [2.27, 6.15, 0.19], "N48": [7.09, 0.11, 9.38], "N51": [0.76, 9.58, 6.98], "N53": [7.2, 0.9, 1.18], "N55": [4.78, 7.44, 6.27], "N60": [8.68, 9.32, 7.8], "Si64": [0.21, 9.75, 5.32], "Si66": [0.55, 10.73, 2.68], "Si75": [4.23, 8.12, 4.81], "Si77": [8.5, -0.06, 6.88], "Si82": [1.25, 7.92, 3.22], "Si86": [9.63, 9.36, 9.26], "Si87": [10.04, 3.69, 0.25], "Si94": [7.16, 10.06, 0.28], "Si96": [9.53, 8.43, 1.48], "Si105": [0.76, 6.13, 0.97], "Si106": [5.22, 7.75, 7.94], "Si110": [0.47, 8.27, 8.17], "Cl112": [1.71, 7.25, 6.12]}}], "notes_on_the_results": {"warnings": ["In Si₃N₄, in both HSE06 and r²SCAN, a longer search lowered a few sites of defects in place of N by 2 eV or more, as the network rebonded about them, so these formation energies are the least settled."]}}